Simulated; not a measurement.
{"formula": "C15H10ClFO2S", "space_group": "P-1", "property": "band gap", "method": {"name": "HSE06, without phonons or spin–orbit coupling, but for the values that name the coupling", "program": "dft", "known_error": ""}, "notes": ["Coordinates of k are in the reciprocal axes of the conventional cell."], "values": {"band_gap_eV": 3.36, "gap_type": "direct", "valence_top_at": "zone-boundary point k = (0.5, 0.5, 0)", "conduction_bottom_at": "zone-boundary point k = (0.5, 0.5, 0)", "least_direct_gap_eV": 3.36, "band_gap_with_spin_orbit_eV": 3.36}, "structure": {"cell": {"a": 7.299, "b": 8.768, "c": 11.58, "alpha": 73.27, "beta": 68.07, "gamma": 67.44}, "sites": [["C", "2i", 0.1052, 0.3129, 0.2036], ["C", "2i", 0.116, 0.2506, 0.326], ["C", "2i", 0.127, 0.6677, 0.3168], ["C", "2i", 0.2007, 0.205, 0.1161], ["C", "2i", 0.2102, 0.0873, 0.5891], ["C", "2i", 0.2297, 0.0842, 0.3604], ["C", "2i", 0.2479, 0.0178, 0.4866], ["C", "2i", 0.2493, 0.9355, 0.8138], ["C", "2i", 0.256, 0.9507, 0.6889], ["C", "2i", 0.3091, 0.0378, 0.1486], ["C", "2i", 0.315, 0.7744, 0.8764], ["C", "2i", 0.3232, 0.8056, 0.637], ["C", "2i", 0.3277, 0.979, 0.2692], ["C", "2i", 0.3826, 0.6302, 0.8246], ["C", "2i", 0.3858, 0.6447, 0.7012], ["H", "2i", 0.0173, 0.442, 0.1783], ["H", "2i", 0.0304, 0.3325, 0.3959], ["H", "2i", 0.1365, 0.7566, 0.2285], ["H", "2i", 0.194, 0.5392, 0.2992], ["H", "2i", 0.2038, 0.6876, 0.3734], ["H", "2i", 0.2006, 0.0425, 0.8591], ["H", "2i", 0.3805, 0.9548, 0.0797], ["H", "2i", 0.424, 0.8522, 0.2925], ["H", "2i", 0.4285, 0.5089, 0.8821], ["H", "2i", 0.4283, 0.5357, 0.6591], ["O", "2i", 0.2429, 0.3185, 0.6793], ["O", "2i", 0.3147, 0.8464, 0.5156], ["S", "2i", 0.1423, 0.3027, 0.5938], ["Cl", "2i", 0.1858, 0.2778, 0.9628], ["F", "2i", 0.3143, 0.7538, 0.9973]], "relaxed_in": "r²SCAN+rVV10", "starting_structure": "a measured one from the Crystallography Open Database"}, "ground_state": {"method": "r²SCAN+rVV10", "program": "dft", "energy_above_hull_meV_per_atom": 272, "band_gap_eV": 2.71, "magnetic_order": "none"}, "notes_on_the_results": {"notes": ["Spin–orbit coupling doesn't change the gap in r²SCAN on this structure, and so is taken not to change HSE06's."]}, "run_times": {"this_property": ["HSE06 single point with band energies (60 atoms, 18 k-points, bands at 6 k-points): 51 s on 32 vCPUs (Intel Xeon).", "r²SCAN single point, 2 runs (60 atoms): 12 s (60 k-points) and 14 s (18 k-points) on 16 vCPUs.", "r²SCAN single point with band energies, 3 runs (60 atoms, 18 k-points): from 9 s (bands at 24 k-points) to 44 s (bands at 96 k-points) on 16 vCPUs, summing to 64 s.", "r²SCAN+SOC single point with band energies (60 atoms, 18 k-points, with a search for the band edges over many further k-points): 1.7 min on 16 vCPUs (Intel Xeon).", "Together these used 79 vCPU-minutes.", "Of these, the runs added for a study of the band edges with spin–orbit coupling (methods run: r²SCAN, r²SCAN+SOC) used 52 vCPU-minutes.", "A calculation may also rest on runs that weren't added for it."]}}